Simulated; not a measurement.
{"material": "amorphous Y₀.₅Zr₀.₅O₁.₂₇N₀.₃₂ on 4H-SiC", "family": "amorphous insulators on GaN and silicon carbide", "design": {"channel": "4H-SiC", "host": "Y", "guest": "Zr", "share": 0.5, "nitrogen": 0.2}, "what": "one cell of amorphous Y₀.₅Zr₀.₅O₁.₂₇N₀.₃₂", "formula": "Y19Zr19N11O50", "method": "Quenched from the melt with the learned potential PET-MAD, which also gave the vibrations, and relaxed with its cell in r²SCAN (our DFT code). The gap with vibrations is from one snapshot, so its difference from the gap at rest is noisy. A gap is at Γ. It passes over one filled level for every 20 anions, and up to as many empty ones that are spread over fewer than ten atoms. The optical permittivity is from r²SCAN in VASP.", "check_against_measurements": {"summary": "Barriers for holes were compared with 18 photoemission values from three groups, mostly of simple oxides on GaN. A change of insulator within one group's values was 0.63 eV off, against 1.03 eV for predicting no change, but among the metal oxides alone it was hardly better than predicting no change. Barriers for electrons failed the same check (1.6 eV off, no better than no change), and oxynitrides, the interface's own dipole and the other properties are unchecked.", "properties": {"barrier for holes": {"bar": "missed, with an error in a change of 0.63 eV, where 0.5 was allowed and predicting no change gives 1.03", "least_change_taken_as_resolved": "0.65 eV"}}, "failed": {"barrier for electrons": "an error in a change of 1.63 eV, against a bar of 0.50 and 1.60 for predicting no change"}}, "known_limit": "Against 12 measured cases on GaN and SiC, ten of this method's conduction edges were within about 0.8 eV, as often high as low. MgO's was about 3 eV too low, and that of an oxide of Al and Ti 1.5 eV too high. So a change in the barrier for electrons between insulators was no better than predicting none.", "caveats": ["By our own rule, a cell is partly crystallised if its cations' strongest Bragg peak is over half a perfect crystal's. Glassy ones have 0.15 to 0.4 of it, and some lie between.", "The hybrid's gaps of these glasses can miss those of real films by about 2 eV either way. Silica's is 9.9 eV against a measured 8.9 (Afanas'ev and Stesmans, 2000), and MgO's barriers on GaN are 2.3 eV for holes and 0.1 for electrons, against a measured 1.2 and 2.8 (Supardan and colleagues, 2019)."], "quench_ps": 13.8, "partly_crystallised": true, "density_g_cm3": 5.135, "optical_permittivity_zz": 4.607, "gap_ev": {"r2scan": 3.304, "hse06": 4.11, "dielectric_dependent_pbe0": 4.595, "dielectric_dependent_pbe0_with_vibrations": 4.38}, "cations": {"Y": {"anions_around": 6.632, "median_bond_angstrom": 2.332}, "Zr": {"anions_around": 6.053, "median_bond_angstrom": 2.148}}, "largest_force_left_ev_angstrom": 0.396, "structure_from_learned_potential": {"lattice_angstrom": [[11.305, 0.0, 0.0], [0.0, 11.305, 0.0], [0.0, 0.0, 11.305]], "sites_fractional": [["O", 0.7782, 0.5323, 0.1666], ["Y", 0.0622, 0.3613, 0.293], ["Y", 0.459, 0.0526, 0.0125], ["Y", 0.6035, 0.8663, 0.6241], ["O", 0.572, 0.9633, 0.838], ["O", 0.756, 0.7659, 0.1716], ["O", 0.4662, 0.2106, 0.1343], ["Y", 0.921, 0.8851, 0.7144], ["Y", 0.5028, 0.7869, 0.8773], ["Zr", 0.6215, 0.637, 0.1188], ["O", 0.5452, 0.4031, 0.7256], ["N", 0.099, 0.255, 0.6894], ["Y", 0.3782, 0.8658, 0.2199], ["Zr", 0.3811, 0.0737, 0.5261], ["O", 0.6654, 0.2079, 0.6661], ["O", 0.5894, 0.5064, 0.4382], ["O", 0.1597, 0.6583, 0.9585], ["O", 0.3411, 0.1067, 0.8666], ["Zr", 0.8847, 0.6503, 0.2664], ["N", 0.3613, 0.2321, 0.6286], ["Zr", 0.095, 0.6701, 0.7873], ["Y", 0.759, 0.6406, 0.8025], ["O", 0.2173, 0.7805, 0.1594], ["O", 0.0613, 0.5984, 0.3145], ["N", 0.8094, 0.4699, 0.6872], ["Zr", 0.9836, 0.4006, 0.7205], ["O", 0.6986, 0.267, 0.1703], ["Zr", 0.7433, 0.1204, 0.5074], ["O", 0.832, 0.2182, 0.8483], ["Y", 0.1525, 0.3535, 0.9946], ["N", 0.8324, 0.9691, 0.8821], ["O", 0.9152, 0.1576, 0.5287], ["Zr", 0.8605, 0.8217, 0.0077], ["O", 0.8357, 0.5163, 0.3894], ["O", 0.6963, 0.7344, 0.9635], ["N", 0.1402, 0.365, 0.474], ["O", 0.5199, 0.7131, 0.2497], ["Y", 0.3399, 0.5564, 0.9173], ["O", 0.3963, 0.8684, 0.0148], ["O", 0.5904, 0.1991, 0.9112], ["N", 0.7557, 0.0427, 0.3443], ["Zr", 0.1897, 0.1128, 0.7695], ["Zr", 0.0871, 0.1747, 0.5131], ["O", 0.494, 0.6319, 0.9973], ["O", 0.5665, 0.4613, 0.1857], ["O", 0.265, 0.5082, 0.0856], ["Y", 0.9132, 0.1103, 0.2418], ["O", 0.0809, 0.783, 0.6438], ["O", 0.4015, 0.2376, 0.3656], ["Y", 0.57, 0.1402, 0.2886], ["O", 0.2682, 0.3981, 0.8233], ["N", 0.1048, 0.5253, 0.6724], ["Zr", 0.7256, 0.3986, 0.3076], ["N", 0.2802, 0.7592, 0.7937], ["O", 0.9915, 0.4248, 0.8922], ["O", 0.8215, 0.7498, 0.3939], ["O", 0.5836, 0.7533, 0.4707], ["N", 0.1955, 0.0304, 0.5961], ["O", 0.4313, 0.3868, 0.9849], ["Y", 0.1719, 0.5801, 0.4724], ["O", 0.3221, 0.5595, 0.3219], ["O", 0.8806, 0.3099, 0.2869], ["O", 0.5833, 0.7018, 0.7289], ["O", 0.279, 0.0265, 0.1216], ["O", 0.704, 0.4313, 0.9423], ["Y", 0.4271, 0.2755, 0.817], ["Zr", 0.2559, 0.8419, 0.6334], ["Zr", 0.7075, 0.0759, 0.8071], ["Zr", 0.9593, 0.0934, 0.9476], ["N", 0.094, 0.1461, 0.3274], ["Y", 0.6738, 0.863, 0.3164], ["Zr", 0.4487, 0.6254, 0.4297], ["O", 0.793, 0.7546, 0.6492], ["Y", 0.5113, 0.3464, 0.5376], ["O", 0.3641, 0.4926, 0.5449], ["Y", 0.7415, 0.6199, 0.5204], ["O", 0.1149, 0.1827, 0.9242], ["Y", 0.2087, 0.866, 0.9786], ["O", 0.9504, 0.973, 0.0867], ["O", 0.9411, 0.2146, 0.0779], ["Y", 0.871, 0.3889, 0.0486], ["N", 0.9335, 0.7367, 0.8576], ["O", 0.2183, 0.2975, 0.1777], ["O", 0.7553, 0.994, 0.646], ["O", 0.6605, 0.273, 0.4224], ["O", 0.5598, 0.0512, 0.4866], ["O", 0.9746, 0.713, 0.1165], ["Zr", 0.2603, 0.1374, 0.2574], ["O", 0.0354, 0.4596, 0.1218], ["O", 0.5434, 0.9713, 0.1932], ["O", 0.0854, 0.9753, 0.8411], ["Zr", 0.5857, 0.3271, 0.0461], ["Zr", 0.2387, 0.3762, 0.6323], ["Y", 0.3755, 0.4061, 0.2109], ["O", 0.3391, 0.0035, 0.3614], ["Zr", 0.7087, 0.3497, 0.7731], ["O", 0.4169, 0.9282, 0.6287], ["O", 0.3077, 0.7291, 0.4985], ["Zr", 0.1369, 0.6259, 0.1404]]}, "structure_after_r2scan": {"lattice_angstrom": [[11.277, 0.386, 0.18], [0.386, 11.171, 0.474], [0.18, 0.474, 11.271]], "sites_fractional": [["O", 0.7703, 0.5245, 0.1667], ["Y", 0.0356, 0.3504, 0.3119], ["Y", 0.4368, 0.0725, 0.0138], ["Y", 0.6155, 0.8437, 0.6098], ["O", 0.5675, 0.9791, 0.8886], ["O", 0.753, 0.7611, 0.1584], ["O", 0.4742, 0.2205, 0.1459], ["Y", 0.9133, 0.8674, 0.6902], ["Y", 0.4589, 0.8316, 0.8509], ["Zr", 0.615, 0.6392, 0.1129], ["O", 0.5526, 0.4151, 0.7048], ["N", 0.0952, 0.2462, 0.628], ["Y", 0.3721, 0.8456, 0.2535], ["Zr", 0.3816, 0.0704, 0.5491], ["O", 0.6849, 0.2145, 0.6499], ["O", 0.6211, 0.4833, 0.436], ["O", 0.162, 0.6852, 0.9714], ["O", 0.2965, 0.2077, 0.9195], ["Zr", 0.8892, 0.6356, 0.2439], ["N", 0.3588, 0.2198, 0.6556], ["Zr", 0.1127, 0.6357, 0.7966], ["Y", 0.7661, 0.626, 0.8008], ["O", 0.2243, 0.7831, 0.1691], ["O", 0.0559, 0.6469, 0.3155], ["N", 0.8281, 0.4582, 0.6826], ["Zr", 0.0023, 0.3881, 0.7273], ["O", 0.745, 0.2828, 0.1544], ["Zr", 0.7484, 0.1083, 0.4927], ["O", 0.8198, 0.2136, 0.8513], ["Y", 0.1595, 0.3467, 0.0008], ["N", 0.84, 0.9706, 0.8814], ["O", 0.9179, 0.0342, 0.5546], ["Zr", 0.8578, 0.8058, 0.9871], ["O", 0.8655, 0.4777, 0.371], ["O", 0.7212, 0.6972, 0.9665], ["N", 0.18, 0.4185, 0.3983], ["O", 0.5346, 0.7071, 0.2612], ["Y", 0.3461, 0.5893, 0.9468], ["O", 0.3189, 0.9651, 0.9105], ["O", 0.5762, 0.2197, 0.9066], ["N", 0.7431, 0.0234, 0.3395], ["Zr", 0.2051, 0.1323, 0.7772], ["Zr", 0.0692, 0.106, 0.5275], ["O", 0.4728, 0.7077, 0.0183], ["O", 0.5574, 0.4574, 0.1878], ["O", 0.2618, 0.4961, 0.1043], ["Y", 0.9028, 0.1099, 0.233], ["O", 0.0955, 0.7595, 0.6313], ["O", 0.368, 0.2177, 0.3933], ["Y", 0.542, 0.1072, 0.3049], ["O", 0.25, 0.4603, 0.8559], ["N", 0.1204, 0.4995, 0.6437], ["Zr", 0.7256, 0.3833, 0.3083], ["N", 0.2893, 0.7174, 0.7787], ["O", 0.0043, 0.4707, 0.8858], ["O", 0.823, 0.7219, 0.3785], ["O", 0.5951, 0.7247, 0.4742], ["N", 0.2089, 0.0155, 0.6171], ["O", 0.4724, 0.4363, 0.9615], ["Y", 0.1713, 0.618, 0.4587], ["O", 0.3318, 0.5965, 0.3119], ["O", 0.8573, 0.2424, 0.3756], ["O", 0.5915, 0.7191, 0.7584], ["O", 0.277, 0.0145, 0.1445], ["O", 0.7141, 0.437, 0.9271], ["Y", 0.4098, 0.3371, 0.8197], ["Zr", 0.2657, 0.8216, 0.6316], ["Zr", 0.6981, 0.0701, 0.8098], ["Zr", 0.9548, 0.1083, 0.9352], ["N", 0.0837, 0.1282, 0.3447], ["Y", 0.6753, 0.8402, 0.3069], ["Zr", 0.4676, 0.6104, 0.4239], ["O", 0.7983, 0.7364, 0.6301], ["Y", 0.5276, 0.3191, 0.5471], ["O", 0.3856, 0.4653, 0.5144], ["Y", 0.7679, 0.5867, 0.5125], ["O", 0.0723, 0.2427, 0.8555], ["Y", 0.1658, 0.902, 0.0182], ["O", 0.9781, 0.993, 0.0841], ["O", 0.9764, 0.2384, 0.0756], ["Y", 0.8755, 0.4119, 0.0373], ["N", 0.942, 0.7256, 0.8441], ["O", 0.2113, 0.2854, 0.19], ["O", 0.7301, 0.9798, 0.6604], ["O", 0.6279, 0.2524, 0.3935], ["O", 0.5604, 0.0554, 0.5083], ["O", 0.9801, 0.731, 0.1066], ["Zr", 0.2498, 0.1251, 0.2761], ["O", 0.0146, 0.4824, 0.1528], ["O", 0.5246, 0.9572, 0.1893], ["O", 0.0881, 0.0119, 0.854], ["Zr", 0.5889, 0.3313, 0.0524], ["Zr", 0.2292, 0.3626, 0.5617], ["Y", 0.3463, 0.4024, 0.263], ["O", 0.3596, 0.9924, 0.3798], ["Zr", 0.7096, 0.3498, 0.7676], ["O", 0.4272, 0.9091, 0.6551], ["O", 0.3301, 0.7352, 0.4843], ["Zr", 0.1442, 0.6308, 0.1503]]}, "run_times": ["r²SCAN and HSE06 on the channel's crystal in our DFT code (8 atoms): 8 s on 16 vCPUs (Intel Xeon).", "melt, quench and vibrations of the glass with PET-MAD, 6 runs (99 atoms): 1,512 to 1,624 s each on 4 vCPUs (AMD EPYC).", "r²SCAN relaxation of the glass in our DFT code, 6 runs (99 atoms): 198 to 818 s each on 16 vCPUs (AMD EPYC, Intel Xeon).", "levels of the glass in our DFT code, once with HSE06 and twice with dielectric-dependent PBE0, 6 runs (99 atoms): 198 to 499 s each on 16 vCPUs (AMD EPYC, Intel Xeon).", "melt and quench of the insulator on the channel with PET-MAD, 10 runs (272 atoms): 671 to 1,394 s each on 16 vCPUs (AMD EPYC, Intel Xeon).", "r²SCAN relaxation of the stack in our DFT code, 10 runs (368 atoms): 184 to 492 s each on 16 vCPUs (AMD EPYC, Intel Xeon)."]}